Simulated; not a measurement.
{"material": "Pm-3m ThRh₃(111) on P6₃/mmc Ti₂AlC(0001)", "family": "joints between two conductors", "design": {"substrate": "Ti2AlC", "film": "ThRh3", "fit": 1}, "method": "One abrupt interface between two stoichiometric slabs in vacuum, at 0 K, with the film strained to the substrate. Indices are on the axes of each space group's standard setting. Each crystal was relaxed beforehand in r²SCAN+rVV10 in VASP. The learned potential PET-MAD ranked its faces and endings, and with D3 chose the arrangement, and but for magnetic metals and some other magnets set the film's thinning and inner displacements and each slab's far face, which DFT holds as they are. r²SCAN+rVV10 in our DFT code (PAW, 480 eV, dipole correction) relaxed up to 6 Å on each side of the interface, and the same atoms of each slab alone, for up to three pairs of endings. The values are those of the pair with the highest work of separation less the cost of its two cuts, which is the potential's less what the bare slabs gain in DFT.", "check_against_measurements": {"summary": "The works were compared with published values for 30 pairs. The 6 pairs of solid elements, whose values rest on estimated surface energies, were 0.27 J/m² off (root mean square), but the 24 of a metal on a carbide, nitride or boride, mostly measured as liquid drops and then raised by 28% (the median by which the solid metals' calculated surface energies exceed their liquids' measured surface tensions), were 1.3 J/m² too high on average, and their differences hardly beat predicting none (1.15 against 1.26 J/m²). The work functions of 41 faces, nearly all of elements, were 0.31 eV off, and 0.11 eV too low on average. Works between other compounds, and the distance, are unchecked. About a fifth of the library was added after this comparison: most of its magnets, ordered alloys and semimetals, every crystal of over 24 atoms, and those with Pr, Nd or a noble gas.", "properties": {"work of separation": {"bar": "missed, with an error in a change of 1.18 J/m², against a bar of 0.45 and 1.44 for predicting no change", "least_change_taken_as_resolved": "1.45 J/m²"}, "contact potential": {"bar": "missed, with an error in a change of 0.41 eV, against a bar of 0.30 and 0.82 for predicting no change", "least_change_taken_as_resolved": "0.45 eV"}}}, "warnings": ["Nothing tests how far the two crystals would react in time, or whether this interface could be grown. Other faces, endings or oxygen contents can give very different values."], "substrate": {"formula": "Ti2AlC", "space_group": "P6_3/mmc", "lattice_lengths_A": [3.052, 3.052, 13.682], "face": "(0001)", "cells_in_the_ending": 1, "outer_planes_before_relaxing": "Ti, C at 1.1 Å, Ti at 2.3 Å", "on_the_relaxed_bare_face": "each element's outermost atom lies at a depth of 0.0 Å for Ti, 1.1 Å for C and 4.6 Å for Al", "bare_work_function_eV": 4.82}, "film": {"formula": "ThRh3", "space_group": "Pm-3m", "lattice_lengths_A": [4.095, 4.095, 4.095], "face": "(111)", "cells_in_the_ending": 1, "outer_planes_before_relaxing": "ThRh₃, ThRh₃ at 2.4 Å", "on_the_relaxed_bare_face": "each element's outermost atom lies at a depth of 0.0 Å for Th and 0.4 Å for Rh", "note": "The lattice lengths are the unstrained crystal's, and the bare levels the strained film's.", "bare_work_function_eV": 3.67}, "fit": "4 cells of ThRh₃(111) on 13 of Ti₂AlC(0001), with [1-10] along [7-5-20], in 104.9 Å² and 184 atoms; the film is strained by −5.0% and −5.0% in the plane and +4.4% along its normal", "values": {"work_of_separation_J_per_m2": 4.59, "shortest_distance_across_A": 2.45, "contact_potential_eV": -1.15}, "standard_errors": {}, "definitions": {"work_of_separation_J_per_m2": "The energy to part the interface into two relaxed slabs, with the film still strained.", "shortest_distance_across_A": "The shortest distance between an atom of the substrate and one of the film.", "contact_potential_eV": "The film's work function less the substrate's, on the bare faces that join."}, "search": ["the learned potential PET-MAD, with D3's dispersion, relaxed 32 placings of 2 pairs of endings, and has a work of separation of 4.87 J/m² for this one", "Ti₂AlC ends, before relaxing and in one cell of its face, in Ti, C at 1.1 Å, Ti at 2.3 Å", "ThRh₃ ends, before relaxing and in one cell of its face, in ThRh₃, ThRh₃ at 2.4 Å"], "other_endings": ["in the same DFT with Ti₂AlC ending in Al, Ti at 2.3 Å, which ranks 1.01 J/m² behind: contact potential −0.61 eV and work of separation 3.60 J/m², with a bare work function of 4.28 eV for Ti₂AlC and Rh–Al nearest across (its joined cell's furthest atom, of Al, moved 1.04 Å)"], "bonding": "shortest distance across 2.45 Å (Rh–Ti, the film's atom first); contacts within 1.17 times their covalent radii and 0.7 Å of both atoms' shortest: Rh–Ti 28.6 per nm² at 2.45–3.13 Å, Th–Ti 4.8 per nm² at 2.94–3.26 Å", "structure": {"cell_A": [[-3.052, 10.572, 0.0], [-7.63, -7.929, 0.0], [0.0, 0.0, 38.4]], "symbols": "Al Ti C Ti Al Ti C Ti Al Ti C Ti Al Ti C Ti Al Ti C Ti Al Ti C Ti Al Ti C Ti Al Ti C Ti Al Ti C Ti Al Ti C Ti Al Ti C Ti Al Ti C Ti Al Ti C Ti Al Ti C Ti Al Ti C Ti Al Ti C Ti Al Ti C Ti Al Ti C Ti Al Ti C Ti Al Ti C Ti Al Ti C Ti Al Ti C Ti Al Ti C Ti Al Ti C Ti Al Ti C Ti Al Ti C Ti Th Rh Rh Rh Th Rh Rh Rh Th Rh Rh Rh Th Rh Rh Rh Th Rh Rh Rh Th Rh Rh Rh Th Rh Rh Rh Th Rh Rh Rh Th Rh Rh Rh Th Rh Rh Rh Th Rh Rh Rh Th Rh Rh Rh Th Rh Rh Rh Th Rh Rh Rh Th Rh Rh Rh Th Rh Rh Rh Th Rh Rh Rh Th Rh Rh Rh Th Rh Rh Rh Th Rh Rh Rh", "substrate_atoms": 104, "positions_from_the_learned_potential_A": [[-6.1, -3.53, 7.22], [-4.58, -4.41, 9.45], [-6.1, -5.29, 10.62], [-6.1, -3.52, 11.76], [-4.58, -4.41, 14.01], [-6.1, -3.53, 16.27], [-6.11, -5.3, 17.44], [-4.54, -4.39, 18.52], [-7.62, -0.88, 7.22], [-6.1, -1.76, 9.45], [-7.63, -2.64, 10.62], [-7.63, -0.88, 11.76], [-6.1, -1.76, 14.01], [-7.62, -0.88, 16.29], [-7.6, -2.65, 17.41], [-6.03, -1.75, 18.64], [-9.15, 1.76, 7.22], [-7.63, 0.88, 9.45], [-9.15, -0.0, 10.62], [-9.15, 1.76, 11.76], [-7.63, 0.88, 14.01], [-9.17, 1.74, 16.29], [-9.14, -0.02, 17.47], [-7.6, 0.93, 18.51], [-4.57, -0.88, 7.22], [-3.05, -1.76, 9.45], [-4.58, -2.64, 10.62], [-4.58, -0.88, 11.76], [-3.05, -1.76, 14.01], [-4.58, -0.86, 16.27], [-4.57, -2.64, 17.35], [-3.07, -1.81, 18.52], [-6.1, 1.76, 7.22], [-4.58, 0.88, 9.45], [-6.1, -0.0, 10.62], [-6.1, 1.76, 11.76], [-4.58, 0.88, 14.01], [-6.11, 1.78, 16.27], [-6.09, 0.02, 17.43], [-4.56, 0.94, 18.6], [-7.62, 4.4, 7.22], [-6.1, 3.52, 9.45], [-7.63, 2.64, 10.62], [-7.63, 4.4, 11.76], [-6.1, 3.52, 14.01], [-7.65, 4.4, 16.27], [-7.65, 2.66, 17.42], [-6.15, 3.57, 18.62], [-3.05, 1.76, 7.22], [-1.52, 0.88, 9.45], [-3.05, -0.0, 10.62], [-3.05, 1.76, 11.76], [-1.53, 0.88, 14.01], [-3.07, 1.75, 16.24], [-3.07, -0.0, 17.42], [-1.53, 0.92, 18.54], [-4.57, 4.4, 7.22], [-3.05, 3.52, 9.45], [-4.58, 2.64, 10.62], [-4.58, 4.4, 11.76], [-3.05, 3.52, 14.01], [-4.57, 4.41, 16.27], [-4.59, 2.67, 17.4], [-3.01, 3.48, 18.54], [-6.1, 7.05, 7.22], [-4.58, 6.17, 9.45], [-6.1, 5.29, 10.62], [-6.1, 7.05, 11.76], [-4.58, 6.17, 14.01], [-6.1, 7.04, 16.22], [-6.11, 5.29, 17.35], [-4.6, 6.18, 18.53], [-7.62, -6.17, 7.22], [-9.15, 3.52, 9.45], [-10.68, 2.64, 10.62], [-7.63, -6.17, 11.76], [-9.16, 3.52, 14.01], [-7.62, -6.19, 16.25], [-3.07, 10.53, 17.42], [-9.22, 3.51, 18.6], [-1.52, 4.4, 7.22], [-7.63, -4.41, 9.45], [-1.52, 2.64, 10.62], [-1.52, 4.4, 11.76], [-7.63, -4.41, 14.01], [-1.52, 4.42, 16.25], [-1.52, 2.63, 17.36], [-7.68, -4.42, 18.54], [-3.05, 7.05, 7.22], [-9.15, -1.76, 9.45], [-3.05, 5.29, 10.62], [-3.05, 7.05, 11.76], [-9.16, -1.76, 14.01], [-3.02, 7.04, 16.29], [-3.03, 5.28, 17.44], [-9.11, -1.82, 18.63], [-1.52, -0.88, 7.22], [-3.05, 8.81, 9.45], [-4.58, 7.93, 10.62], [-1.52, -0.88, 11.76], [-3.05, 8.81, 14.01], [-1.53, -0.89, 16.27], [-4.58, 7.91, 17.36], [-3.08, 8.73, 18.65], [-6.96, 3.79, 31.18], [-3.53, 0.49, 30.81], [-4.29, 3.11, 30.81], [-6.18, 1.15, 30.81], [-7.71, 0.71, 28.46], [-5.82, 2.7, 28.47], [-5.05, 0.03, 28.46], [-8.47, 3.36, 28.47], [-4.66, 1.59, 26.04], [-8.1, 4.89, 26.04], [-7.34, 2.25, 26.04], [-5.43, 4.23, 26.04], [-6.93, 3.79, 23.5], [-3.53, 0.5, 23.59], [-4.28, 3.11, 23.57], [-6.18, 1.14, 23.6], [-7.73, 0.68, 21.38], [-5.68, 2.51, 20.86], [-6.4, 5.36, 20.7], [-8.31, 3.4, 20.87], [-5.43, -1.5, 31.18], [-5.06, 5.78, 30.81], [-2.76, -2.18, 30.81], [-4.65, -4.13, 30.81], [-6.19, -4.58, 28.46], [-4.3, -2.59, 28.47], [-6.58, 5.31, 28.46], [-6.94, -1.93, 28.47], [-6.19, 6.88, 26.04], [-6.57, -0.39, 26.04], [-5.81, -3.04, 26.04], [-3.9, -1.05, 26.04], [-5.43, -1.51, 23.49], [-5.05, 5.78, 23.61], [-2.77, -2.17, 23.57], [-4.66, -4.14, 23.62], [-6.14, -4.53, 21.36], [-4.35, -2.7, 20.68], [-5.06, -0.09, 20.82], [-7.16, -1.97, 20.9], [-3.14, 7.75, 31.18], [-7.35, -3.47, 30.81], [-8.11, -0.86, 30.81], [-2.36, 5.12, 30.81], [-3.9, 4.67, 28.46], [-2.01, 6.66, 28.47], [-1.24, 3.99, 28.46], [-4.65, 7.32, 28.47], [-8.48, -2.37, 26.04], [-4.28, 8.86, 26.04], [-3.52, 6.22, 26.04], [-9.24, 0.27, 26.04], [-3.16, 7.77, 23.52], [-7.34, -3.48, 23.61], [-8.11, -0.85, 23.59], [-2.37, 5.12, 23.57], [-3.93, 4.69, 21.35], [-2.13, 6.79, 20.92], [-10.32, 1.63, 21.01], [-4.74, 7.53, 20.68], [-1.62, 2.47, 31.18], [-8.88, 1.81, 30.81], [-6.58, -6.14, 30.81], [-0.83, -0.17, 30.81], [-2.37, -0.61, 28.46], [-0.48, 1.38, 28.47], [-2.76, 9.28, 28.46], [-3.13, 2.03, 28.47], [-10.01, 2.91, 26.04], [-2.76, 3.57, 26.04], [-1.99, 0.93, 26.04], [-7.72, -5.02, 26.04], [-1.6, 2.48, 23.48], [-8.86, 1.81, 23.63], [-6.57, -6.15, 23.53], [-0.85, -0.16, 23.64], [-2.34, -0.55, 21.36], [-7.92, -6.37, 20.65], [-1.4, 4.12, 20.64], [-3.1, 1.92, 20.67]], "relaxed_positions_A": [[-6.1, -3.53, 7.22], [-4.58, -4.41, 9.45], [-6.1, -5.29, 10.62], [-6.1, -3.52, 11.76], [-4.58, -4.41, 14.01], [-6.11, -3.54, 16.29], [-6.12, -5.31, 17.45], [-4.54, -4.41, 18.54], [-7.62, -0.88, 7.22], [-6.1, -1.76, 9.45], [-7.63, -2.64, 10.62], [-7.63, -0.88, 11.76], [-6.1, -1.76, 14.01], [-7.63, -0.9, 16.3], [-7.61, -2.65, 17.43], [-6.04, -1.75, 18.65], [-9.15, 1.76, 7.22], [-7.63, 0.88, 9.45], [-9.15, -0.0, 10.62], [-9.15, 1.76, 11.76], [-7.63, 0.88, 14.01], [-9.18, 1.75, 16.3], [-9.15, -0.02, 17.46], [-7.62, 0.89, 18.53], [-4.57, -0.88, 7.22], [-3.05, -1.76, 9.45], [-4.58, -2.64, 10.62], [-4.58, -0.88, 11.76], [-3.05, -1.76, 14.01], [-4.59, -0.86, 16.28], [-4.57, -2.65, 17.37], [-3.08, -1.81, 18.54], [-6.1, 1.76, 7.22], [-4.58, 0.88, 9.45], [-6.1, -0.0, 10.62], [-6.1, 1.76, 11.76], [-4.58, 0.88, 14.01], [-6.11, 1.78, 16.29], [-6.1, 0.02, 17.44], [-4.57, 0.94, 18.64], [-7.62, 4.4, 7.22], [-6.1, 3.52, 9.45], [-7.63, 2.64, 10.62], [-7.63, 4.4, 11.76], [-6.1, 3.52, 14.01], [-7.65, 4.39, 16.28], [-7.66, 2.64, 17.44], [-6.16, 3.56, 18.65], [-3.05, 1.76, 7.22], [-1.52, 0.88, 9.45], [-3.05, -0.0, 10.62], [-3.05, 1.76, 11.76], [-1.53, 0.88, 14.01], [-3.08, 1.75, 16.26], [-3.08, 0.0, 17.44], [-1.54, 0.92, 18.57], [-4.57, 4.4, 7.22], [-3.05, 3.52, 9.45], [-4.58, 2.64, 10.62], [-4.58, 4.4, 11.76], [-3.05, 3.52, 14.01], [-4.58, 4.4, 16.28], [-4.59, 2.66, 17.42], [-3.01, 3.48, 18.57], [-6.1, 7.05, 7.22], [-4.58, 6.17, 9.45], [-6.1, 5.29, 10.62], [-6.1, 7.05, 11.76], [-4.58, 6.17, 14.01], [-6.11, 7.04, 16.23], [-6.12, 5.29, 17.37], [-4.61, 6.18, 18.54], [-7.62, -6.17, 7.22], [-9.15, 3.52, 9.45], [-10.68, 2.64, 10.62], [-7.63, -6.17, 11.76], [-9.16, 3.52, 14.01], [-7.62, -6.19, 16.26], [-3.08, 10.54, 17.44], [-9.24, 3.5, 18.64], [-1.52, 4.4, 7.22], [-7.63, -4.41, 9.45], [-1.52, 2.64, 10.62], [-1.52, 4.4, 11.76], [-7.63, -4.41, 14.01], [-1.52, 4.42, 16.26], [-1.53, 2.63, 17.37], [-7.69, -4.43, 18.57], [-3.05, 7.05, 7.22], [-9.15, -1.76, 9.45], [-3.05, 5.29, 10.62], [-3.05, 7.05, 11.76], [-9.16, -1.76, 14.01], [-3.03, 7.04, 16.28], [-3.04, 5.28, 17.44], [-9.12, -1.83, 18.65], [-1.52, -0.88, 7.22], [-3.05, 8.81, 9.45], [-4.58, 7.93, 10.62], [-1.52, -0.88, 11.76], [-3.05, 8.81, 14.01], [-1.54, -0.89, 16.29], [-4.59, 7.91, 17.37], [-3.09, 8.72, 18.66], [-6.94, 3.83, 31.25], [-3.52, 0.53, 30.88], [-4.27, 3.14, 30.88], [-6.16, 1.19, 30.88], [-7.7, 0.74, 28.53], [-5.81, 2.74, 28.54], [-5.04, 0.06, 28.53], [-8.45, 3.39, 28.54], [-4.65, 1.63, 26.11], [-8.08, 4.93, 26.11], [-7.32, 2.29, 26.11], [-5.41, 4.27, 26.11], [-6.92, 3.84, 23.52], [-3.52, 0.55, 23.63], [-4.26, 3.16, 23.65], [-6.15, 1.19, 23.7], [-7.69, 0.76, 21.48], [-5.66, 2.6, 20.87], [-6.43, 5.42, 20.71], [-8.31, 3.47, 20.91], [-5.42, -1.46, 31.25], [-5.04, 5.81, 30.88], [-2.75, -2.14, 30.88], [-4.63, -4.1, 30.88], [-6.17, -4.54, 28.53], [-4.28, -2.55, 28.54], [-6.56, 5.35, 28.53], [-6.92, -1.9, 28.54], [-6.17, 6.91, 26.11], [-6.55, -0.36, 26.11], [-5.79, -3.0, 26.11], [-3.88, -1.02, 26.11], [-5.4, -1.47, 23.51], [-5.03, 5.83, 23.68], [-2.75, -2.13, 23.65], [-4.63, -4.11, 23.68], [-6.14, -4.47, 21.39], [-4.31, -2.61, 20.69], [-5.03, -0.01, 20.87], [-7.13, -1.9, 20.89], [-3.13, 7.79, 31.25], [-7.33, -3.44, 30.88], [-8.09, -0.82, 30.88], [-2.34, 5.15, 30.88], [-3.88, 4.71, 28.53], [-1.99, 6.7, 28.54], [-1.22, 4.03, 28.53], [-4.64, 7.36, 28.54], [-8.46, -2.34, 26.11], [-4.27, 8.89, 26.11], [-3.5, 6.25, 26.11], [-9.22, 0.3, 26.11], [-3.14, 7.81, 23.53], [-7.32, -3.44, 23.68], [-8.09, -0.82, 23.68], [-2.33, 5.16, 23.63], [-3.92, 4.74, 21.38], [-2.09, 6.82, 20.92], [-10.28, 1.66, 20.94], [-4.69, 7.53, 20.69], [-1.6, 2.5, 31.25], [-8.86, 1.85, 30.88], [-6.56, -6.11, 30.88], [-0.82, -0.13, 30.88], [-2.36, -0.58, 28.53], [-0.47, 1.41, 28.54], [-2.75, 9.31, 28.53], [-3.11, 2.07, 28.54], [-9.99, 2.95, 26.11], [-2.74, 3.61, 26.11], [-1.98, 0.97, 26.11], [-7.7, -4.98, 26.11], [-1.59, 2.52, 23.49], [-8.86, 1.86, 23.71], [-6.56, -6.11, 23.6], [-0.83, -0.12, 23.69], [-2.31, -0.53, 21.38], [-7.93, -6.35, 20.67], [-1.36, 4.15, 20.67], [-3.08, 1.97, 20.68]], "largest_force_eV_per_A": 0.031}, "run_times": ["structure search with the learned potential PET-MAD and D3 (184 atoms): 349 s on 16 vCPUs (AMD EPYC).", "r²SCAN+rVV10 relaxation of a slab in our DFT code, 5 runs (80 to 184 atoms): 104 to 654 s each on 16 vCPUs (AMD EPYC, Intel Xeon).", "r²SCAN+rVV10 single point of a slab in our DFT code, 2 runs (184 atoms): 436 to 649 s each on 60 vCPUs (Intel Xeon).", "r²SCAN+rVV10 single point of a slab in our DFT code, 3 runs (80 to 104 atoms): 146 to 200 s each on 16 vCPUs (AMD EPYC, Intel Xeon)."]}